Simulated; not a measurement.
{"formula": "Cs5P5Se12", "space_group": "P-4", "property": "the gap and the moments in a hybrid functional", "method": {"name": "a hybrid functional, starting from the crystal as relaxed in r²SCAN+rVV10", "program": "dft", "settings": {"hybrid": "PBE0"}, "run_in": "PBE0", "as_run": ["The DFT code calculated the crystal as relaxed in r²SCAN+rVV10, with no atom moved, in PBE0, which has 25% exact exchange at every range, with the rest of exchange and correlation from PBE."], "in_general": "Bands and any moments are made self-consistent in the hybrid from the ground state's magnetic order, with atoms held and without spin–orbit coupling. The less a crystal screens, the more exact exchange it needs. In our tests against 125 nonmagnetic solids' measured gaps, HSE06 was mostly nearer where PBE0 gave under 5 eV, which averaged 0.5 too wide. PBE0 was nearer above. Beyond 6.5 eV both fell short. The DFT code gives the levels and the moments, and our own scripts find the band edges among them."}, "notes": ["The DFT code calculated the crystal as relaxed in r²SCAN+rVV10, with no atom moved, in PBE0, which has 25% exact exchange at every range, with the rest of exchange and correlation from PBE."], "values": {"band_gap_by_PBE0_in_eV": 2.86}, "structure": {"cell": {"a": 13.877, "c": 7.524}, "sites": [["Cs", "2e", 0, 0, 0.2478], ["Cs", "4h", 0.0334, 0.3239, 0.2541], ["Cs", "4h", 0.3141, 0.3455, 0.7299], ["P", "2g", 0, 0.5, 0.7555], ["P", "4h", 0.1132, 0.7444, 0.7469], ["P", "4h", 0.2016, 0.6066, 0.7328], ["Se", "4h", 0.0352, 0.314, 0.7487], ["Se", "4h", 0.1301, 0.5209, 0.9577], ["Se", "4h", 0.1487, 0.8231, 0.5071], ["Se", "4h", 0.151, 0.816, 0.9925], ["Se", "4h", 0.1629, 0.5335, 0.4888], ["Se", "4h", 0.3508, 0.6292, 0.782]], "relaxed_in": "r²SCAN+rVV10", "starting_structure": "a measured one from the Crystallography Open Database"}, "notes_on_the_results": {"notes": ["Band gap (PBE0): 2.86 eV, indirect, from Γ to M. The least direct gap is 3.08 eV, at Γ. r²SCAN+rVV10's own gap is 1.72 eV, and its least direct gap is 1.86 eV."]}, "run_times": {"this_calculation": ["PBE0 single point with band energies (44 atoms, 4 k-points, bands at 4 k-points): 2.0 min on 32 vCPUs (AMD EPYC)."]}}